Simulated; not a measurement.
{"formula": "BaMgGe", "space_group": "P4/nmm", "property": "Bader charges", "method": {"name": "r²SCAN, with Bader's analysis of the density", "program": "our DFT code", "known_error": "In our tests on over 100 crystals, our DFT code's and VASP's mean charges of an element differed by 0.01 e in the median, and by about 0.3 e at most, in perchlorates, where our DFT code's match a calculation with all the electrons."}, "notes": ["A Bader charge is not an oxidation state: in a salt it's usually smaller, and in an alloy it also counts how the atoms share the space.", "Our own script averages the atoms' charges, and gives any maximum of the density on a bond between two like atoms of a non-metal or metalloid to those atoms.", "Electrons between the atoms, as in an electride, count as an atom's unless the density has a maximum there."], "caution": "The crystal's structure or ground state is in some doubt; see the notes after the results.", "values": {"mean_charges_e": {"Ba": 1.14, "Mg": 1.47, "Ge": -2.61}, "mean_basin_volumes_Å3": {"Ba": 31.3, "Mg": 7.8, "Ge": 47.2}}, "structure": {"origin_choice": 2, "cell": {"a": 4.675, "c": 7.901}, "sites": [["Ba", "2c", 0.25, 0.25, 0.3378], ["Mg", "2a", 0.75, 0.25, 0], ["Ge", "2c", 0.25, 0.25, 0.7951]], "relaxed_in": "r²SCAN", "starting_structure": "a measured one from the Crystallography Open Database"}, "ground_state": {"method": "r²SCAN", "program": "our DFT code", "energy_above_hull_meV_per_atom": 0, "magnetic_order": "none"}, "notes_on_the_results": {"notes": ["The remaining notes are on the crystal's structure and ground state.", "Learned potentials relaxed some other structures of this formula and put them higher, and DFT didn't calculate them, so one may still be lower."]}, "run_times": {"this_property": ["Our DFT code, r²SCAN single point with Bader charges (6 atoms, 512 k-points): 6 s on 4 vCPUs (AMD EPYC)."]}}